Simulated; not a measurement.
{"formula": "HoAl3", "space_group": "R-3m", "property": "electric field gradients and quadrupole couplings", "method": {"name": "r²SCAN", "program": "our DFT code", "known_error": "In our tests on 74 crystals, 83 quadrupole couplings of various elements lay typically 10% from the measured ones, and within 25% four times in five, though small ones can be far off."}, "notes": ["The gradients are for atoms at rest. Vzz is the tensor's principal value of largest size. A coupling is the size of eQVzz/h, for the isotope's tabulated quadrupole moment Q (Stone, IAEA, INDC(NDS)-0833, 2021). A site's number counts its element's sites in the structure's order.", "In our tests on five metals of lanthanides with 4f in the core, each relaxed in both codes, our DFT code's and VASP's gradients at atoms other than the lanthanide and Pt differed by up to a quarter, and small ones and their asymmetries by more.", "Any hyperfine field from the 4f moments of Ho is left out.", "The remaining notes are on the crystal's structure and ground state.", "Ho is calculated as trivalent, with its 4f electrons held in the core, so their moment and levels are left out. Its PAW file is pslibrary's, regenerated with an added f projector that was set by agreement with VASP."], "caution": "Some of these results are doubtful; see the notes after them.", "values": {"sites": {"Ho1": {"Vzz_1e21_V_per_m2": null}, "Ho2": {"Vzz_1e21_V_per_m2": null}, "Ho3": {"Vzz_1e21_V_per_m2": null}, "Al1": {"Vzz_1e21_V_per_m2": 1.95, "asymmetry": 0.29, "Vzz_axis": "at 45° to its shortest bond (to Al)", "isotope": "27Al", "quadrupole_coupling_size_MHz": 6.91, "highest_NQR_line_MHz": 2.04}, "Al2": {"Vzz_1e21_V_per_m2": -0.85, "asymmetry": 0.7, "Vzz_axis": "at right angles to c (towards a neighbouring Ho)", "isotope": "27Al", "quadrupole_coupling_size_MHz": 3.02, "highest_NQR_line_MHz": 0.839}, "Al3": {"Vzz_1e21_V_per_m2": 2.04, "asymmetry": 0.15, "Vzz_axis": "at 44° to its shortest bond (to Al)", "isotope": "27Al", "quadrupole_coupling_size_MHz": 7.22, "highest_NQR_line_MHz": 2.16}}}, "structure": {"cell": {"a": 6.052, "c": 35.683}, "sites": [["Ho", "3a", 0, 0, 0], ["Ho", "6c", 0, 0, 0.131], ["Ho", "6c", 0, 0, 0.4001], ["Al", "9e", 0.5, 0, 0], ["Al", "18h", 0.1495, 0.8505, 0.7328], ["Al", "18h", 0.1638, 0.8362, 0.1998]], "relaxed_in": "r²SCAN", "starting_structure": "a calculated one from the Materials Project"}, "ground_state": {"method": "r²SCAN", "program": "our DFT code", "energy_above_hull_meV_per_atom": 0, "magnetic_order_without_4f_moments": "none"}, "notes_on_the_results": {"notes": ["In 10²¹ V/m², Vzz comes out as +7.42 (asymmetry 0.00) at Ho1, +2.57 (asymmetry 0.00) at Ho2 and −1.85 (asymmetry 0.00) at Ho3. That isn't given as a value, since the 4f electrons are frozen as a round shell, which leaves out their own gradient.", "By Löwdin's projections, Al1's p orbital along the axis of Vzz holds 0.61 electrons, and the two across it 0.74 each on average; Al2's p orbital along the axis of Vzz holds 0.74 electrons, and the two across it 0.70 each on average; Al3's p orbital along the axis of Vzz holds 0.61 electrons, and the two across it 0.74 each on average. These counts move charge from anions to cations, so they compare only between sites with like neighbours, and to about 0.03 electron. In our tests an imbalance of under 0.2 electron followed the gradient poorly."]}, "run_times": {"this_property": ["Our DFT code, r²SCAN single point with electric field gradients, 2 runs (20 atoms): 6 s (256 k-points) and 14 s (578 k-points) on 16 vCPUs (AMD EPYC).", "Our DFT code, r²SCAN single point (20 atoms, 256 k-points): 10 s on 16 vCPUs (AMD EPYC).", "Together these used 8.0 vCPU-minutes."]}}